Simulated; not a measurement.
{"formula": "MnFeGaO4", "space_group": "Imma", "property": "magnetic ground state among collinear orders", "method": {"name": "r²SCAN+U (U = 1.7 eV on Mn and 2.5 eV on Fe)", "program": "dft", "known_error": "On oxides and halides with a U in our tests, it told rightly whether a magnet has a net moment or is an antiferromagnet in 158 of 184, missed measured ordered moments by 0.3 μB on average, and gave an order to 10 of 11 that really have none. Its competing phases and elements may have used one too. Put on one zero, their energies agreed within 0.13 meV per atom in nine of ten, but about one magnetic run in fifty ended in another state."}, "notes": ["The moments are spins alone, and a site's is that within a sphere whose radius is about 0.4 of its atom's shortest bond.", "A label such as O1 counts that element's sites, in the structure's order.", "In our tests on oxides, the gap in r²SCAN with a U missed measured ones by 0.5 eV on average, and was about as often too wide as too narrow."], "caution": "Some of these results are doubtful; see the notes after them.", "structure": {"cell": {"a": 5.982, "b": 6.015, "c": 8.522}, "sites": [["Mn", "4e", 0, 0.25, 0.6237], ["Fe", "4a", 0, 0, 0], ["Ga", "4c", 0.25, 0.25, 0.25], ["O", "8h", 0, 0.029, 0.2392], ["O", "8i", 0.2278, 0.25, 0.0155]], "relaxed_in": "r²SCAN+U (U = 1.7 eV on Mn and 2.5 eV on Fe)", "starting_structure": "a calculated one from the Materials Project"}, "values": {"magnetic_order": "ferrimagnetic", "kind_of_order_is_decided_in_this_method": true, "net_moment_μB_per_formula_unit": 0.0, "site_moments_μB": {"Mn": 3.99, "Fe": -3.99, "O1": -0.06, "O2": -0.15}, "list_of_orders": [{"order": "the ground state's order (spins opposed in none of the Fe–Fe pairs at 3.03 Å, all of the Fe–Mn pairs at 3.53 Å and none of the Mn–Mn pairs at 3.66 Å)", "energy_meV_per_magnetic_atom": -111}, {"order": "spins opposed in none of the Fe–Fe pairs at 3.03 Å, 2/3 of the Fe–Mn pairs at 3.53 Å and all of the Mn–Mn pairs at 3.66 Å", "energy_meV_per_magnetic_atom": -85}, {"order": "spins opposed in none of the Fe–Fe pairs at 3.03 Å, 2/3 of the Fe–Mn pairs at 3.53 Å and half of the Mn–Mn pairs at 3.66 Å", "energy_meV_per_magnetic_atom": -84}, {"order": "spins opposed in all of the Fe–Fe pairs at 3.03 Å, half of the Fe–Mn pairs at 3.53 Å and all of the Mn–Mn pairs at 3.66 Å", "energy_meV_per_magnetic_atom": -65}, {"order": "parallel spins", "energy_meV_per_magnetic_atom": 0}]}, "measured": ["Measured on MnFeGaO4 (spinel, Fd-3m): saturation moment per atom 0.0786 μB (slowly cooled)."], "ground_state": {"method": "r²SCAN+U", "program": "dft", "energy_above_hull_meV_per_atom": 8}, "notes_on_the_results": {"notes": ["By their coarse meshes of k-points, the list's energies can be several meV off.", "Spins are parallel out to 3.01 Å, and opposed in all of the Fe–Mn pairs at 3.51 Å and in all at 3.54 Å.", "This is the lowest state found from 12 collinear starts. The list's distances and energies, per Mn or Fe atom, are from rougher runs with fewer k-points, on the structure relaxed from parallel spins. With the two compared states relaxed and with the full k-points, this state lies 120 meV per Mn or Fe atom below parallel spins. The list leaves out further states, from −65 up."]}}